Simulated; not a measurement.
{"title": "HCl replacing H on (*Ge)(*GeH)₂GeH, on Ge(110), with one H on each top Ge atom", "sort": "exchange of an end group", "process": "chemical etching, by neutral molecules or atoms in a vacuum, with no ions, light or solvent", "equation": "(*Ge)(*GeH)₂GeH + HCl(g) → (*Ge)(*GeH)₂GeCl + H₂(g)", "notation": "A star marks an atom that is bound to the rest of the solid, a dot a dangling bond, and (g) one molecule or atom in the gas.", "surface": "Ge(110), with one H on each top Ge atom.", "molecules": ["HCl, hydrogen chloride"], "series": [{"series": "A molecule breaks one of a surface atom's bonds (the proton's relay: none; the surface: Ge(110), with one H on each top Ge atom; the site: 1; the bond: to H; the atom's end groups: H; the atom's bonds to the solid: 3)", "what_changes": "the etchant", "here": "HCl"}, {"series": "A molecule breaks one of a surface atom's bonds (the etchant: HCl; the proton's relay: none; the atom's end groups: H; the atom's bonds to the solid: 3; the kind of bond: an end group's)", "what_changes": "the surface and its site", "here": "Ge(110), with one H on each top Ge atom; site 1; (*Ge)(*GeH)₂GeH; bond to H"}], "method": {"slab": "The slab was cut from the bulk crystal, with 5 atomic layers and an H-capped back. The lowest layer and its H are held. For this record DFT relaxed all but the 24 held atoms of the slab's 84 (Ge₆₀H₂₄), in a periodic cell of 12.00 by 11.31 Å at 90° (1.36 nm²) that is 27.5 Å high. The cell's sides and the held atoms' places were set beforehand, with our DFT code, another plane-wave PAW code.", "dft": "Plane-wave PAW DFT in VASP 6.6.1, with a cutoff of 500 eV, a 2×2 mesh of k-points shifted from Γ by 0.5 and 0.5 of a step, Gaussian smearing of 0.01 eV and a dipole correction. Each gas is one molecule in a box, at the same cutoff. The PAW datasets are VASP's Cl_h, Ge_GW, Ge_d and H_GW, whose projectors are applied in real space on slabs. Of an element's two, the one with the d shell as valence is for its atoms in the bonds that the search named, those that leave, those bound to N, O or F before the step, and a gas's. Structures were converged on r²SCAN+rVV10's own forces, to 0.045 eV/Å unless a doubt says otherwise, by our optimiser, in which a learned potential only chooses the next point. Each energy is then a single point from a fresh start, with its total moment held at a whole number. Where a closed shell on a slab had orbitals that polarise easily, or a narrow gap, a start with opposed moments was tried too, and a triplet if that won, if the gap was narrow or, in r²SCAN+rVV10, if one atom had filled and empty levels close together. A molecule with a small gap was tried at other total moments. Other methods began from r²SCAN+rVV10's moments, and on a slab kept an open shell's total. The lowest state is given, and that search can miss a lower one. The values in HSE06-D3(BJ), rev-vdW-DF2 and RPBE are such single points on r²SCAN+rVV10's structures, and not those methods' own minima or saddles. RPBE has no dispersion term, so can put a state that dispersion binds, as it does a large adsorbed molecule, far too high. Short launches in RPBE start each run, seed its spins, and print the charges of r²SCAN+rVV10's orbitals, which they then hold still. Their energies and forces, of which VASP can warn, aren't used. HSE06's exact exchange is on VASP's coarser grid (PRECFOCK = Fast), which by an estimate puts about 1% of such cases off by 0.02 to 0.05 eV, or over 10% of a small value.", "search": "Paths were searched with the potential PET-MAD (PET-MAD-S 1.6, learned from r²SCAN without spin), with D3(BJ) added. From 1 choice of reacting atoms it relaxed 108 poses with the bonds half made, tried to climb from 14 of them to saddles, and drove the bonds from 10 other starts, and found 24 paths, repeats included. 5 of the lowest paths were then tried in DFT. The record gives one that runs downhill from the gas if there is one, and otherwise the lowest, preferring those without side reactions. Each saddle has a negative curvature in DFT, and was followed down on both sides. A lower path, or another reaction altogether, may exist. Any barrier between the gas and the path's start wasn't searched for in DFT. Beside those counts, a second search from 28 new starts, with another learned potential, offered DFT two further paths. The path that is given came from it. The lowest product was also sought by a second search, from new starts.", "clusters": "A value “on a cluster” is the slab's in HSE06-D3(BJ), plus the named method's less HSE06-D3(BJ)'s on H11ClGe4, which is cut from each structure around the reacting atoms, with H on its 7 cut bonds. A gas is its own cluster. Those runs are PySCF's, all-electron and scalar-relativistic (X2C), with density fitting and no counterpoise correction. The functionals are in x2c-TZVPPall with added diffuse functions, and the VV10 and rVV10 terms are evaluated on densities that were converged without them. CCSD(T) is on restricted Hartree–Fock orbitals in x2c-TZVPPall, with a frozen core, and without the empty natural orbitals that MP2 and HSE06 hardly fill. MP2 adds those orbitals and the step to x2c-QZVPPall with diffuse functions, without extrapolating. Whatever the cluster leaves out, such as most of a molecule's binding by dispersion, stays the hybrid's. As a test of the cut, the change from r²SCAN+rVV10 to HSE06-D3(BJ) in the barrier differs by 0.01 eV between cluster and slab, or 0% of that value. In six steps of deposition, ωB97M-V's values on a cluster lay a mean 0.07 eV (6%) from its values on the whole slab in our DFT code, mostly binding more, and 0.19 eV (25%) for one adsorption.", "zero_point_terms": "They are harmonic, from the vibrations of 9 atoms at and around the reacting bonds, with all the others held. DFT's are from central differences of 0.03 Å, which soften the turning of an X–H, so that a free H₂'s or HF's reads up to about 200i cm⁻¹. "}, "known_errors": ["Where 17 saddles from the same search were set against experiments, mostly for small molecules on silicon and metals, r²SCAN+rVV10's energy from the gas was off by 0.38 eV on average (70% of their mean size), and too low in 16. Against seven measured activation energies of eliminations from silanes, halodisilanes and germanes in the gas, r²SCAN+rVV10 with zero-point terms was off by 0.18 eV on average (8%), and missed our mark on the changes between like reactions (0.28 eV off, or about 100% of their mean size). On those molecules ωB97M-V (7%) and CCSD(T) (5%) met our marks. The highest step of one atom's removal didn't predict the measured activation energies of eight whole etches of Si and SiO₂, and missed our mark. Three of those, all by halogens or their atoms, had a stage for which no path to a stable product was found, and the other five were off by 0.8 eV on average (about 80%). These checks, and any counts of repeated searches, are from calculations in our DFT code, another code. The quickest 26 of 28 steps that were searched afresh in both codes had the same sort of outcome, though in one a search found only a part of the path. Their r²SCAN+rVV10 barriers and other energies differed by a mean 0.018 eV (under 2%), and by at most 0.05 eV but for two reaction energies (0.13 and 0.28 eV), whose searches probably found different products. The other 2 weren't compared.", "In a random 44 steps with a whole barrier, a harder search from another seed moved that by a mean 0.04 eV (3%), and lowered no highest saddle by over 0.05 eV, but in two it found only a barrier 0.3 or 0.5 eV (5 or 48%) higher. Of eight with a partial or stray path, it lowered one by 1.05 eV (75% of those barriers' mean). Of 11 with no barrier, it gave a saddle in one. ", "Energies are electronic ones, extrapolated to no smearing, with no zero-point, thermal or entropy terms and no spin–orbit coupling. They hold for this slab and coverage, and the slab's size wasn't varied for this case."], "doubts": ["Some of these results are doubtful; see the notes after them."], "reacting_bonds": {"mechanism_searched": "The reacting Ge atom gains Cl, and the H atom from which it parts gains H.", "site_and_mechanism": "directly", "bonds_to_form": ["Ge49–Cl85", "H73–H86"], "bonds_to_break": ["Cl85–H86", "Ge49–H73"]}, "outcome": "One saddle was found on the path.", "values": [{"quantity": "barrier", "definition": "The energy of the saddle less that of the path's start.", "eV": {"r²SCAN+rVV10": 1.31, "CCSD(T) on a cluster": 1.66, "HSE06-D3(BJ)": 1.39, "rev-vdW-DF2": 1.18, "RPBE": 1.44, "ωB97M-V on a cluster": 1.52}, "agreement": "The slab's 3 methods with dispersion span 0.21 eV, or 16% of r²SCAN+rVV10's value.", "zero_point_term_to_add_eV": {"r²SCAN+rVV10": -0.03}}, {"quantity": "saddle's energy from the gas", "definition": "The energy of the saddle less that of the reactants apart. It's negative where the saddle lies below the gas's level.", "eV": {"r²SCAN+rVV10": 1.16, "CCSD(T) on a cluster": 1.52, "HSE06-D3(BJ)": 1.21, "rev-vdW-DF2": 1.02, "RPBE": 1.47, "ωB97M-V on a cluster": 1.38}, "agreement": "The slab's 3 methods with dispersion agree on the sign, and span 0.19 eV, or 16% of r²SCAN+rVV10's value. RPBE, without dispersion, has the same sign as r²SCAN+rVV10.", "zero_point_term_to_add_eV": {"r²SCAN+rVV10": -0.01}}, {"quantity": "reverse barrier", "definition": "The energy of the saddle less that of the path's end.", "eV": {"r²SCAN+rVV10": 1.9, "CCSD(T) on a cluster": 2.2, "HSE06-D3(BJ)": 1.94, "rev-vdW-DF2": 1.83, "RPBE": 1.95, "ωB97M-V on a cluster": 2.09}, "agreement": "The slab's 3 methods with dispersion span 0.11 eV, or 6% of r²SCAN+rVV10's value.", "zero_point_term_to_add_eV": {"r²SCAN+rVV10": 0.06}}, {"quantity": "adsorption energy", "definition": "The energy of the path's start less that of the reactants apart. It's negative where the gas binds, before it reacts. Only places near the reacting sites were searched.", "eV": {"r²SCAN+rVV10": -0.15, "CCSD(T) on a cluster": -0.14, "HSE06-D3(BJ)": -0.18, "rev-vdW-DF2": -0.16, "RPBE": 0.03, "ωB97M-V on a cluster": -0.14}, "agreement": "The slab's 3 methods with dispersion agree on the sign, and span 0.03 eV, or 20% of r²SCAN+rVV10's value.", "zero_point_term_to_add_eV": {"r²SCAN+rVV10": 0.02}}, {"quantity": "reaction energy", "definition": "The energy of the products apart less that of the reactants apart. It's negative where the step releases energy. The surface after was relaxed from this path's end, and may not be in its lowest form.", "eV": {"r²SCAN+rVV10": -0.73, "CCSD(T) on a cluster": -0.65, "HSE06-D3(BJ)": -0.69, "rev-vdW-DF2": -0.76, "RPBE": -0.47, "ωB97M-V on a cluster": -0.68}, "agreement": "The slab's 3 methods with dispersion agree on the sign, and span 0.07 eV, or 10% of r²SCAN+rVV10's value. RPBE, without dispersion, has the same sign as r²SCAN+rVV10.", "zero_point_term_to_add_eV": {"r²SCAN+rVV10": -0.08}}, {"quantity": "reaction energy before anything leaves", "definition": "The energy of the path's end less that of the reactants apart.", "eV": {"r²SCAN+rVV10": -0.75, "CCSD(T) on a cluster": -0.68, "HSE06-D3(BJ)": -0.72, "rev-vdW-DF2": -0.81, "RPBE": -0.49, "ωB97M-V on a cluster": -0.71}, "agreement": "The slab's 3 methods with dispersion agree on the sign, and span 0.09 eV, or 12% of r²SCAN+rVV10's value. RPBE, without dispersion, has the same sign as r²SCAN+rVV10.", "zero_point_term_to_add_eV": {"r²SCAN+rVV10": -0.07}}, {"quantity": "desorption energy of what leaves", "definition": "The energy of the products apart less that of the path's end. It includes the surface's relaxation afterwards, and no barrier to it was searched for.", "eV": {"r²SCAN+rVV10": 0.02, "CCSD(T) on a cluster": 0.03, "HSE06-D3(BJ)": 0.04, "rev-vdW-DF2": 0.04, "RPBE": 0.01, "ωB97M-V on a cluster": 0.03}, "agreement": "The slab's 3 methods with dispersion agree on the sign, and span 0.02 eV.", "zero_point_term_to_add_eV": {"r²SCAN+rVV10": -0.01}}], "rate_constants": {"about": "log₁₀ of rates in s⁻¹ over one saddle at one site, by harmonic transition-state theory. Each takes its method's energies, and r²SCAN+rVV10's quantum vibrations of the atoms that the zero-point terms cover, with those under 50 cm⁻¹ raised to that. The spread is that of the methods with dispersion. It isn't the whole error, since tunnelling, other paths, anharmonic motion and the other atoms' entropy are left out. None is given where a barrier is too low for the theory, or from a molecule that the method binds by under 3kT. They haven't been checked against measurements, and aren't rates of growth or etching.", "tables": [{"of": "From the gas over the saddle. It's for a free site and an ideal gas at 1 Torr, and holds while adsorbed molecules mostly desorb again. None is given where they would mostly fill the site.", "rates": [{"celsius": 25, "log10_per_second": {"r²SCAN+rVV10": -16.2, "CCSD(T) on a cluster": -22.4, "HSE06-D3(BJ)": -17.1, "rev-vdW-DF2": -13.9, "RPBE": -21.4, "ωB97M-V on a cluster": -20.0}, "spread_in_decades": 8.5}, {"celsius": 250, "log10_per_second": {"r²SCAN+rVV10": -7.8, "CCSD(T) on a cluster": -11.3, "HSE06-D3(BJ)": -8.3, "rev-vdW-DF2": -6.5, "RPBE": -10.8, "ωB97M-V on a cluster": -9.9}, "spread_in_decades": 4.8}, {"celsius": 600, "log10_per_second": {"r²SCAN+rVV10": -3.2, "CCSD(T) on a cluster": -5.3, "HSE06-D3(BJ)": -3.5, "rev-vdW-DF2": -2.4, "RPBE": -5.0, "ωB97M-V on a cluster": -4.5}, "spread_in_decades": 2.9}]}, {"of": "From the path's start over the saddle. The molecule can desorb instead, so this doesn't rank gases by how readily they react.", "rates": [{"celsius": 25, "log10_per_second": {"r²SCAN+rVV10": -9.5, "CCSD(T) on a cluster": -15.4, "HSE06-D3(BJ)": -10.9, "rev-vdW-DF2": -7.4, "RPBE": null, "ωB97M-V on a cluster": -13.0}, "spread_in_decades": 8.0}, {"celsius": 250, "log10_per_second": {"r²SCAN+rVV10": null, "CCSD(T) on a cluster": null, "HSE06-D3(BJ)": -1.1, "rev-vdW-DF2": 1.0, "RPBE": null, "ωB97M-V on a cluster": null}}]}]}, "notes": ["A separate search over sites and conformers found no product of this equation alone that lies more than 0.05 eV below this path's."], "states": {"about": "All of these are r²SCAN+rVV10's, unless a key names another method. An atom's number is its place in the cell, and a bonded neighbour is any atom within about 1.3 times the sum of the covalent radii, which at a saddle can be a mere contact. Energies count from the surface before the step, with any arriving gas far away. An imaginary wavenumber is from DFT's curvature along a direction that the optimiser's model gave, so its size is roughly a lower limit. Stiff vibrations are the harmonic ones above 1300 cm⁻¹, of the atoms around the reacting bonds alone. A slab's gap and edges are those of the whole thin slab at its k-points, surface states and underside included, so they aren't the material's own. Those points omit Γ, so they can overstate even the slab's gap, and serve only to compare states. Where a molecule has no bound empty level, its LUMO is a state of its box. The dipole is the whole cell's, and is positive where its positive end is on top. Bader's charges are left out where their basins were doubtful, and on a slab with covalent bonds between like atoms, where their signs can mislead. Hirshfeld's are on another scale, and are usually several times smaller. ", "in_order": [{"state": "the surface before the step", "is": "a minimum", "lengths_Å": {"Ge49–H73": 1.54}, "stiff_vibrations_per_cm": [2040, 2063, 2066], "bonded_neighbours_Å": {"Ge49": "H73 1.54, Ge57 2.43, Ge55 2.43, Ge45 2.44", "H73": "Ge49 1.54"}, "hirshfeld_charges_e": {"Ge49": 0.06, "H73": -0.06}, "gap_eV": {"r²SCAN+rVV10": 2.13, "HSE06-D3(BJ)": 2.47}, "band_edges_from_the_vacuum_eV": {"r²SCAN+rVV10": {"highest_filled": -4.97, "lowest_empty": -2.84}, "HSE06-D3(BJ)": {"highest_filled": -5.15, "lowest_empty": -2.68}}, "dipole_e_Å": -0.01}, {"state": "the arriving gas", "is": "a molecule of HCl", "lengths_Å": {"Cl85–H86": 1.28}, "stiff_vibrations_per_cm": [2979], "bonded_neighbours_Å": {"Cl85": "H86 1.28", "H86": "Cl85 1.28"}, "hirshfeld_charges_e": {"Cl85": -0.11, "H86": 0.11}, "homo_lumo_gap_eV": {"r²SCAN+rVV10": 7.79, "HSE06-D3(BJ)": 8.3}}, {"state": "the path's start", "is": "a minimum", "energy_eV": -0.15, "lengths_Å": {"Ge49–Cl85": 4.18, "H73–H86": 1.78, "Cl85–H86": 1.29, "Ge49–H73": 1.56}, "stiff_vibrations_per_cm": [1963, 2068, 2073, 2770], "bonded_neighbours_Å": {"Ge49": "H73 1.56, Ge55 2.43, Ge57 2.44, Ge45 2.44", "H73": "Ge49 1.56", "Cl85": "H86 1.29", "H86": "Cl85 1.29"}, "hirshfeld_charges_e": {"Ge49": 0.06, "H73": -0.06, "Cl85": -0.1, "H86": 0.08}, "gap_eV": {"r²SCAN+rVV10": 2.13, "HSE06-D3(BJ)": 2.47}, "dipole_e_Å": -0.22}, {"state": "the saddle", "is": "a saddle", "energy_eV": 1.16, "lengths_Å": {"Ge49–Cl85": 2.89, "H73–H86": 0.87, "Cl85–H86": 1.77, "Ge49–H73": 1.91}, "angles_deg": {"H86–Cl85–Ge49": 45, "H73–Ge49–Cl85": 62, "Cl85–H86–H73": 164, "Ge49–H73–H86": 89}, "imaginary_wavenumber_per_cm": 795, "stiff_vibrations_per_cm": [2080, 2095, 2514], "bonded_neighbours_Å": {"Ge49": "H73 1.91, Ge55 2.44, Ge57 2.45, Ge45 2.45", "H73": "H86 0.87, Ge49 1.91", "Cl85": "none", "H86": "H73 0.87"}, "hirshfeld_charges_e": {"Ge49": 0.16, "H73": -0.04, "Cl85": -0.27, "H86": 0.01}, "gap_eV": {"r²SCAN+rVV10": 1.67, "HSE06-D3(BJ)": 2.05}, "dipole_e_Å": -0.48}, {"state": "the path's end", "is": "a minimum", "energy_eV": -0.75, "lengths_Å": {"Ge49–Cl85": 2.21, "H73–H86": 0.74, "Cl85–H86": 3.86, "Ge49–H73": 5.76}, "stiff_vibrations_per_cm": [2072, 2075, 4372], "bonded_neighbours_Å": {"Ge49": "Cl85 2.21, Ge55 2.43, Ge57 2.43, Ge45 2.44", "H73": "H86 0.74", "Cl85": "Ge49 2.21", "H86": "H73 0.74"}, "hirshfeld_charges_e": {"Ge49": 0.1, "H73": -0.01, "Cl85": -0.14, "H86": 0.0}, "gap_eV": {"r²SCAN+rVV10": 2.12, "HSE06-D3(BJ)": 2.47}, "dipole_e_Å": -0.18}, {"state": "the surface after the step", "is": "a minimum", "lengths_Å": {"Ge49–Cl85": 2.21}, "stiff_vibrations_per_cm": [2070, 2075], "bonded_neighbours_Å": {"Ge49": "Cl85 2.21, Ge57 2.43, Ge55 2.43, Ge45 2.44", "Cl85": "Ge49 2.21"}, "hirshfeld_charges_e": {"Ge49": 0.1, "Cl85": -0.14}, "gap_eV": {"r²SCAN+rVV10": 2.13, "HSE06-D3(BJ)": 2.47}, "band_edges_from_the_vacuum_eV": {"r²SCAN+rVV10": {"highest_filled": -5.2, "lowest_empty": -3.07}, "HSE06-D3(BJ)": {"highest_filled": -5.38, "lowest_empty": -2.91}}, "dipole_e_Å": -0.18}, {"state": "the leaving gas", "is": "a molecule of H₂", "lengths_Å": {"H73–H86": 0.74}, "stiff_vibrations_per_cm": [4378], "bonded_neighbours_Å": {"H73": "H86 0.74", "H86": "H73 0.74"}, "hirshfeld_charges_e": {"H73": 0.0, "H86": 0.0}, "homo_lumo_gap_eV": {"r²SCAN+rVV10": 10.86, "HSE06-D3(BJ)": 11.46}}]}, "structures": {"about": "Positions in Å of the reacting groups and the atoms that hold them, with the vacuum along +z. The minima and saddles are r²SCAN+rVV10's. The slab is periodic in its plane, so two bonded atoms may be printed a cell apart.", "the path's start": "Ge45 5.99 -0.02 13.22; Ge49 5.98 1.43 15.18; Ge55 3.98 2.82 15.21; Ge57 8.00 2.80 15.23; H73 5.95 0.50 16.42; Cl85 7.86 0.58 18.82; H86 7.08 0.53 17.79", "the saddle": "Ge45 6.00 -0.04 13.21; Ge49 5.97 1.49 15.12; Ge55 3.95 2.85 15.20; Ge57 8.03 2.81 15.26; H73 5.01 0.19 16.13; Cl85 7.16 0.55 17.58; H86 5.65 0.20 16.71", "the path's end": "Ge45 6.00 -0.03 13.22; Ge49 6.00 1.48 15.14; Ge55 3.98 2.83 15.21; Ge57 8.03 2.82 15.21; H73 2.76 -1.26 19.04; Cl85 6.00 0.22 16.96; H86 3.41 -1.25 19.41"}, "notes_on_the_results": {"doubts": ["DFT gives the path's end an imaginary vibration, of 206i cm⁻¹, so it may be no true minimum."]}, "run_times": ["search for the step's paths with the learned potential PET-MAD and D3(BJ) (86 atoms): 745 s on 16 vCPUs (Intel Xeon).", "starts for a second search with the learned potential PET-MAD and D3(BJ) (86 atoms): 193 s on 8 vCPUs (AMD EPYC).", "searches for saddles and their ends with a learned potential, and not DFT (86 atoms): 21 s on one shared H100.", "single points on a second search's paths with the learned potential PET-MAD and D3(BJ) (86 atoms): 38 s on 4 vCPUs (AMD EPYC).", "search for the lowest product with the learned potential PET-MAD and D3(BJ) (86 atoms): 154 s on 16 vCPUs (AMD EPYC).", "first guesses at the step's saddles with the learned potential PET-MAD and D3(BJ) (86 atoms): 167 s on 16 vCPUs (Intel Xeon).", "relaxations with a learned potential, and not DFT (84 atoms): 17 s on one shared H100.", "checks of the proposed structures with the learned potential PET-MAD and D3(BJ) (86 atoms): 25 s on 8 vCPUs (AMD EPYC).", "single points of a molecule or a capped cluster in HSE06-D3(BJ), ωB97M-V, r²SCAN+rVV10, in a triple-zeta basis, in PySCF, 7 runs (2 to 16 atoms): 4 to 139 s each on 8 vCPUs (AMD EPYC).", "CCSD(T) of a molecule or a capped cluster in a triple-zeta basis, with MP2 in a quadruple-zeta one, in PySCF, 5 runs (14 to 16 atoms): 302 to 902 s each on 16 vCPUs (AMD EPYC).", "CCSD(T) of a molecule or a capped cluster in a triple-zeta basis, with MP2 in a quadruple-zeta one, in PySCF, 2 runs (2 atoms): 4 to 8 s each on 8 vCPUs (AMD EPYC)."]}